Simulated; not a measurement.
{"formula": "Sr2Pd3InSn4", "space_group": "P-4m2", "property": "relaxed structure and formation energy", "method": {"name": "r²SCAN", "program": "dft", "known_error": "On alloys and other crystals with few anions or none in our tests, it missed measured formation enthalpies by 0.05 eV per atom and volumes by 1.5% on average. Its competing phases and elements may have used any of our builds. Put on one zero, their energies agreed within 0.13 meV per atom in nine of ten, but about one magnetic run in fifty ended in another state."}, "notes": ["A learned potential took the relaxation's first steps, and DFT finished it. No distortion of lower symmetry was looked for, except any that an order of spins or orbitals brings, so the crystal may be unstable against one.", "The values with spin–orbit coupling rest on a further run, with no atom moved. All the others leave it out.", "The hull is built from a list of measured and predicted phases of these elements, in the same method. Most of those were relaxed by a learned potential and then loosely by DFT, which in a few left the potential's cell as it was.", "In our tests the cohesive energies of 22 transition metals missed by 0.4 eV per atom on average, and a compound carries its elements' errors in proportion.", "The states at the Fermi level are averaged over about 0.1 eV.", "A label such as Pd1 counts that element's sites, in the structure's order.", "Our list of phases has no other structure of this formula, so none was compared.", "r²SCAN puts grey tin, the reference for Sn, about 0.1 eV per atom too far below white tin, the metal (against the real difference in Mehl et al., arXiv:2010.07168). So a metal's formation energy can be about 0.1 eV too high for each Sn atom, as our fit to measured intermetallics also finds, with a wide scatter. That changes its energy above the hull only where elemental Sn is a competing phase."], "values": {"formation_energy_eV_per_atom": -0.668, "energy_above_hull_meV_per_atom": 26, "cohesive_energy_eV_per_atom": 3.8, "band_gap_eV": 0.0, "states_at_fermi_level_per_eV_per_atom": 0.41, "unenhanced_sommerfeld_coefficient_mJ_per_K2_per_mol_of_atoms": 0.96, "density_g_per_cm3": 7.43, "volume_Å3_per_atom": 24.25, "magnetic_order": "none", "formation_energy_with_spin_orbit_eV_per_atom": -0.666, "band_gap_with_spin_orbit_eV": 0.0, "states_at_fermi_level_with_spin_orbit_per_eV_per_atom": 0.41, "dimensions_of_bonding": 3, "is_polar": false, "nearest_neighbours_Å": {"Pd–Sn": 2.65, "In–Sn": 2.84, "Sr–Sn": 3.48}, "neighbours": {"Sr": "8 Sn (4 at 3.48 and 4 at 3.64 Å), 6 Pd (4 at 3.52 and 2 at 3.74 Å) and 2 In at 3.74 Å", "Pd1": "4 Sn at 2.84 Å, 4 In at 3.24 Å and 4 Sr at 3.74 Å", "Pd2": "5 Sn (1 at 2.65 and 4 at 2.71 Å) and 4 Sr at 3.52 Å", "In": "4 Sn at 2.84 Å, 4 Pd at 3.24 Å and 4 Sr at 3.74 Å", "Sn1 and Sn2": "4 Pd at 2.71 Å, 4 Sn at 3.24 Å and 4 Sr at 3.64 Å [distorted cuboctahedron]", "Sn3": "3 Pd (1 at 2.65 and 2 at 2.84 Å), 2 In at 2.84 Å and 4 Sr at 3.48 Å"}, "lowest_mixture_of_other_formulas": [{"formula": "SrPdSn2", "space_group": "Cmcm", "share_of_atoms": 0.667, "formation_energy_eV_per_atom": -0.716, "structure_is_by_analogy": true}, {"formula": "Pd2In3", "space_group": "P-3m1", "share_of_atoms": 0.167, "formation_energy_eV_per_atom": -0.556, "structure_is_from": "the Materials Project"}, {"formula": "SrPd2Sn2", "space_group": "P2_1/m", "share_of_atoms": 0.167, "formation_energy_eV_per_atom": -0.747, "structure_is_from": "OQMD"}], "energy_above_that_mixture_meV_per_atom": 26}, "structure": {"cell": {"a": 4.581, "c": 11.554}, "sites": [["Sr", "2g", 0, 0.5, 0.2557], ["Pd", "1a", 0, 0, 0], ["Pd", "2g", 0, 0.5, 0.625], ["In", "1b", 0.5, 0.5, 0], ["Sn", "1c", 0.5, 0.5, 0.5], ["Sn", "1d", 0, 0, 0.5], ["Sn", "2g", 0, 0.5, 0.854]], "relaxed_in": "r²SCAN", "before_relaxation": {"source": "a calculated one from the Alexandria database", "space_group": "P-4m2", "cell": {"a": 4.584, "c": 11.783}, "sites": [["Sr", "2g", 0, 0.5, 0.2555], ["Pd", "1a", 0, 0, 0], ["Pd", "2g", 0, 0.5, 0.6276], ["In", "1b", 0.5, 0.5, 0], ["Sn", "1c", 0.5, 0.5, 0.5], ["Sn", "1d", 0, 0, 0.5], ["Sn", "2g", 0, 0.5, 0.8536]]}}, "notes_on_the_results": {"notes": ["The formation energy is relative to fcc Sr (ferromagnetic in r²SCAN, unlike the real metal; the moments lower that metal by about 8 meV per Sr atom), fcc Pd (ferromagnetic in r²SCAN, unlike the real metal; the moments lower that metal by about 10 meV per Pd atom), tetragonal In and grey Sn.", "No lower state came from starting with parallel or opposed spins."]}, "run_times": {"relaxation_and_ground_state": ["The learned potential PET-MAD, first guess at the structure, which DFT may not use (10 atoms): 11 s on 4 vCPUs (AMD EPYC).", "r²SCAN single point, 10 runs: from 14 s (10 atoms, 128 k-points, light settings) to 44 s (20 atoms, 64 k-points, spin-polarised, light settings) on 4 vCPUs (AMD EPYC), summing to 4.5 min.", "r²SCAN single point (20 atoms, 64 k-points, spin-polarised, light settings): 26 s on 16 vCPUs (AMD EPYC).", "r²SCAN relaxation, 2 runs (10 atoms, 5 steps): 13 s (192 k-points) and 20 s (384 k-points) on 16 vCPUs (AMD EPYC).", "r²SCAN single point with band energies (10 atoms, 196 k-points, bands at 101 k-points): 18 s on 16 vCPUs (AMD EPYC).", "r²SCAN single point with density of states (10 atoms, 147 k-points, 1,176-point k-mesh for the density of states): 16 s on 16 vCPUs (AMD EPYC).", "r²SCAN+SOC single point with density of states (10 atoms, 147 k-points, 1,176-point k-mesh for the density of states): 53 s on 16 vCPUs (AMD EPYC).", "Together these used 58 vCPU-minutes."]}}